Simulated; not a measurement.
{"formula": "Pd4AuZn5", "space_group": "P4/mmm", "property": "orbital make-up of the electronic states", "method": {"name": "r²SCAN, with Löwdin's projections of the states", "program": "our DFT code", "known_error": "In our tests on 61 crystals, our DFT code and VASP agreed within 0.05 eV on a centre and 1 point on a share nine times in ten, but another choice of orbitals often changes a share by 10 to 60% of itself, and typically moves a centre by 0.1 eV, or by 0.3 for an early metal's d and 0.7 for a metal's p."}, "notes": ["Our DFT code projects the states on free atoms' orbitals, made orthogonal by Löwdin's method, and our own script averages over energy, so counts and shares are approximate.", "A shell's centre is the mean energy of the middle 80% of its filled states, over all its element's atoms, and its marks are the means around their 10% and 90% points. Its count includes its share of the bonds, so a formally empty shell has one too.", "In our tests against measurement (in arXiv:1505.05245 and arXiv:2007.11150), r²SCAN put the d states of Zn and Cd 1.6 to 3.2 eV too high.", "Energies are from the Fermi level, and states are counted down to −12 eV, or −17 for Zn 3d. A shell may have gaps between its marks, so its centre is a mean and needn't be a level. Weight in a distant band can pull a mark far out, and the centre too.", "Densities of states are of both spins, and are converged to about 5%, except beside narrow peaks and in dips. Those at the Fermi level are averaged over about 0.1 eV, so beside a steep edge they take in its tail.", "These states are calculated without spin–orbit coupling, which would split Au 5d."], "caution": "Some of these results are doubtful; see the notes after them.", "structure": {"cell": {"a": 2.906, "c": 16.912}, "sites": [["Pd", "2g", 0, 0, 0.2067], ["Pd", "2g", 0, 0, 0.4022], ["Au", "1a", 0, 0, 0], ["Zn", "1d", 0.5, 0.5, 0.5], ["Zn", "2h", 0.5, 0.5, 0.1093], ["Zn", "2h", 0.5, 0.5, 0.3043]], "relaxed_in": "r²SCAN", "starting_structure": "a calculated one from the Alexandria database"}, "values": {"filled_shells": {"Pd 4d": {"electrons_per_atom": 9.6, "centre_eV": -3.39, "lower_mark_eV": -5.6, "upper_mark_eV": -2.1}, "Au 5d": {"electrons_per_atom": 9.8, "centre_eV": -5.15, "lower_mark_eV": -7.2, "upper_mark_eV": -3.5}, "Zn 3d": {"electrons_per_atom": 10.0, "centre_eV": -7.61, "lower_mark_eV": -8.0, "upper_mark_eV": -6.7}}, "states_at_the_fermi_level_per_eV_per_atom": 0.24, "mean_states_per_eV_per_atom_in_ranges_from_the_fermi_level": {"−1.5 to 0 eV": 0.25, "−0.3 to 0 eV": 0.24, "0 to 0.3 eV": 0.28, "0 to 1.5 eV": 0.29}, "shares_at_the_fermi_level_percent": {"Pd 4d": 22, "Au 5d": 3, "Zn 3d": 1, "the rest": 73}, "states_at_the_fermi_level_per_eV_per_atom_of_its_element": {"Pd 4d": 0.13, "Au 5d": 0.079, "Zn 3d": 0.006}}, "ground_state": {"method": "r²SCAN", "program": "our DFT code", "energy_above_hull_meV_per_atom": 8, "magnetic_order": "none"}, "notes_on_the_results": {"notes": ["Within 1.5 eV of the Fermi level the density of states, per eV and atom and averaged over about 0.1 eV, is highest (0.36) at +0.40 eV. Within 1.5 eV of the Fermi level it is lowest (0.23) at −0.45 eV.", "The rest of the states lies in shells that aren't named, such as most elements' outer s, or in no orbital, as between the atoms. At the Fermi level it is so large that the named shells are a poor description. Most metals' empty p shells aren't projected on, so their neighbours' counts and shares take in part of that weight."]}, "run_times": {"this_property": ["Our DFT code, r²SCAN single point with density of states (10 atoms, 432 k-points, 2,116-point k-mesh for the density of states): 23 s on 16 vCPUs (AMD EPYC)."]}}